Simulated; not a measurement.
{"material": "amorphous Al₄₀Hf₃₆Ta₂₄ oxide", "nominal_atomic_percent": {"Al": 13.7, "Hf": 12.33, "O": 65.75, "Ta": 8.22}, "how_its_cells_were_made": "The learned potential PET-MAD-S 1.6 cooled 6 melts of about 100 atoms (starting temperature 4100 to 4500 K) at 90 to 99 K/ps, with its pressure corrected to DFT's, to 45% of their starting temperature, and then to 300 K in a few ps. VASP, in r²SCAN+rVV10 without spin, then relaxed each glass's atoms and volume at 0 K. Springs kept the hot anions from pairing. So fast a quench leaves more disorder than a real glass has, and the composition may really crystallise or unmix.", "cell": "Number 3 of 6. One cell's values scatter about the glass's.", "atoms_in_the_cell": {"Al": 13, "Hf": 12, "O": 66, "Ta": 9}, "structure": {"method": "A learned potential's quench, last relaxed in r²SCAN+rVV10 by our DFT code.", "cubic_cell_side_angstrom": 10.773, "positions_angstrom": {"Al": [[0.47, 2.19, 4.67], [10.51, 5.09, 5.73], [1.84, 10.19, 4.56], [10.4, 8.31, 5.1], [9.7, 10.13, 7.53], [5.95, 2.23, 7.81], [4.64, 4.77, 9.03], [10.03, 6.45, 2.04], [5.41, 7.58, 4.35], [7.25, 6.69, 9.58], [10.16, 8.5, 10.18], [3.68, 1.61, 4.2], [2.85, 2.27, 9.02]], "Hf": [[7.26, 8.25, 6.94], [5.34, 5.59, 1.43], [10.26, 5.58, 9.55], [7.0, 10.35, 9.55], [6.63, 2.14, 4.78], [1.61, 0.09, 1.12], [5.04, 10.56, 2.1], [3.06, 3.59, 6.27], [4.88, 8.29, 10.43], [7.52, 3.2, 10.3], [7.89, 4.59, 7.43], [7.76, 5.56, 3.93]], "O": [[6.86, 3.18, 6.51], [7.98, 10.1, 7.86], [9.75, 7.96, 1.06], [0.07, 6.65, 4.96], [9.89, 9.2, 3.72], [10.14, 2.34, 3.32], [7.15, 3.71, 3.74], [10.37, 0.97, 7.56], [6.51, 8.32, 9.08], [0.99, 6.77, 1.84], [5.24, 8.96, 3.26], [2.61, 9.95, 7.7], [8.64, 9.62, 10.6], [10.54, 0.39, 1.71], [7.88, 10.24, 2.45], [4.15, 1.85, 7.89], [3.57, 3.62, 10.0], [10.57, 3.25, 5.89], [3.06, 1.19, 2.43], [9.04, 2.6, 0.71], [5.35, 1.08, 3.62], [1.9, 9.67, 2.84], [7.07, 6.39, 7.71], [8.99, 7.28, 9.4], [9.77, 4.93, 3.1], [10.04, 5.18, 0.74], [8.7, 2.93, 8.39], [8.15, 5.04, 9.59], [6.75, 1.52, 9.34], [6.62, 4.23, 0.9], [6.1, 3.82, 8.74], [1.35, 8.75, 5.37], [7.01, 7.35, 5.14], [5.33, 6.09, 9.97], [8.67, 5.2, 5.65], [3.85, 4.84, 7.52], [4.97, 10.21, 8.95], [10.16, 4.99, 7.55], [9.35, 8.75, 6.4], [0.39, 0.44, 4.66], [5.92, 0.87, 6.57], [8.42, 7.09, 2.72], [1.34, 3.09, 1.47], [8.29, 0.98, 4.59], [10.76, 9.39, 8.72], [0.25, 3.59, 9.53], [5.82, 6.17, 3.25], [2.39, 1.36, 10.45], [6.22, 9.72, 0.64], [2.69, 7.35, 3.55], [1.8, 2.71, 7.66], [1.79, 7.18, 7.24], [1.21, 9.14, 0.26], [4.56, 2.87, 5.16], [5.0, 1.69, 0.9], [3.62, 9.61, 0.94], [1.78, 5.04, 5.55], [5.44, 9.06, 6.52], [4.14, 6.99, 5.49], [3.97, 4.21, 1.93], [3.33, 0.13, 5.23], [3.33, 7.9, 9.36], [6.78, 7.27, 0.65], [2.16, 2.5, 4.63], [0.7, 7.11, 9.68], [3.9, 7.08, 1.11]], "Ta": [[2.34, 7.99, 1.82], [7.98, 8.62, 1.45], [1.78, 8.44, 8.56], [9.49, 0.21, 3.33], [3.45, 2.68, 1.04], [10.55, 2.81, 7.88], [2.3, 6.9, 5.37], [4.44, 10.52, 7.12], [10.32, 3.47, 1.75]]}}, "density": {"method": "The volume that VASP's r²SCAN+rVV10 gave after the learned potential's quench.", "known_error": "It was 4% from the measured density (root mean square) in 45 oxide glasses and dense films.", "g_per_cm3": 6.88}, "thermal_conductivity": {"method": "Calculated by the harmonic theory of Allen and Feldman, in r²SCAN+rVV10 without spin, by our plane-wave PAW DFT code. That relaxed the cell's atoms again at its volume, to 0.003 eV/Å, and found its force constants by perturbation theory, at 500 eV and Γ. They were interpolated to 4×4×4 wavevectors, with the long-ranged forces of the Born charges. A mode's diffusivity sums its couplings to the others by the heat flux, and we gave that sum's delta function a Gaussian's standard deviation of 1.3 meV, which is four spacings of the lower half of the modes. The modes have Bose–Einstein statistics, and the structure is frozen at every temperature. Anharmonicity, the long free paths of sound waves, any electrons' heat and a film's interfaces are left out.", "known_error": "It usually reads low, and it failed its check on films. For about 55 bulk oxide glasses at room temperature, it gave a median 0.8 of the measured value, and 0.65 to 1.1 for eight in ten. About a quarter of those were measured as diffusivities, which we multiplied by our own heat capacities. For 19 oxide and nitride films the median was 0.8 too, but that range was 0.5 to 1.6, and it predicted the changes between one laboratory's films no better than assuming none. In–Zn and In–Ga–Zn oxides read 0.45 to 0.75, and no oxide of Hf or Zr could be checked. Other temperatures are nearly unchecked, and the cold values can be much lower still, as Si₃N₄'s was at 100 K.", "at_300_k_w_per_m_k": 0.782, "along_x_y_and_z_at_300_k_w_per_m_k": [0.79, 0.788, 0.769], "by_temperature_w_per_m_k": {"100 K": 0.371, "150 K": 0.519, "200 K": 0.632, "250 K": 0.718, "300 K": 0.782, "400 K": 0.868, "500 K": 0.918, "600 K": 0.949}}, "dielectric_response": {"method": "Perturbation theory in r²SCAN+rVV10 by our DFT code, on a shifted 2×2×2 mesh, with the ions' part from the harmonic modes at Γ. One soft mode can dominate that part in a cell.", "known_error": "These weren't themselves checked against measurements. In 356 oxide cells both constants were a median 2% above those of a method in VASP, whose static constant erred by about 25% against measured oxides. That one was 1.6 to 1.8 times too high for five of nine films with much La or Zr, and only 0.4 to 0.6 of the four highest measured constants, those of Nb₂O₅, SrTa₂O₆, LaLuO₃ and a bismuth borate.", "electronic_dielectric_constant": 3.78, "static_dielectric_constant": 15.0, "mean_born_charges_e": {"Al": 3.0, "Hf": 4.95, "O": -2.26, "Ta": 5.67}}, "run_times": ["r²SCAN+rVV10 relaxation, perturbation theory with a field and Allen–Feldman sums in our DFT code (100 atoms): 603 s on 16 vCPUs (AMD EPYC)."]}